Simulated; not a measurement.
{"material": "amorphous SiO₂/largely crystalline HfO₂ with an oxide layer of 50% Ac and 50% Hg", "family": "dipole layers between amorphous silica and largely crystalline hafnia", "design": {"dopant": "Hg", "codopant": "Ac", "share": 50}, "added_cations_1e14_per_cm2": {"Ac": 3.63, "Hg": 3.63}, "method": "Learned potentials made this structure. NEP89 quenched the two films, and PET-MAD relaxed them, and then, with every mass set to 25 u, melted the middle of the stack at 5000 K, held it at 3200 K for 4.5 ps, cooled it to 1400 K in 9 ps and then to 100 K, and relaxed it. r²SCAN at 500 eV (PAW, Γ point, dipole correction) then relaxed it for up to 12 steps, towards 0.12 eV/Å. Atoms tagged 0 stayed where the potentials put them, and those tagged 2 moved as one body. The undoped stacks' and crystalline oxides' values were calculated beforehand in the DFT code, with the same PAW files. A threshold shift is the vacuum step of a blank, which is the same stack with a layer of HfO₂, less this stack's.", "check_against_measurements": "This method missed its check: for six elements, differences between mean shifts were 0.32 V off, where 0.25 was allowed and predicting no change gives 0.44. That supports a large change's direction, and not its size. The other quantities are unchecked. No measured shift was compared for Ac. No measured shift was compared for Hg.", "limits": "There is no silicon channel, gate metal or fixed charge, and the layer was put at the interface by hand. The potentials have no explicit long-range electrostatics. PET-MAD's energies favour large dipoles more than r²SCAN's do, so it probably exaggerates differences between layers. The slab's free faces can set its gap. The melt's height is fixed by an assumed volume for each oxide, which the added thickness mostly repeats.", "note": "This is one small glass. Its step scatters from glass to glass by 0.6 to 1.2 V, depending on the layer, so only the mean of many is a prediction. A state's shares are as the DFT code divides it among the atoms, and another division would give other shares.", "zero_of_the_shifts": "The blank only adds HfO₂ to HfO₂, which should shift nothing, yet its vacuum step lies 0.26 ± 0.05 V from that of the stack with no layer, for an unknown cause. So the zero of these shifts is unsure by about that much, and those from the blank were mostly more negative than the measured ones.", "r2SCAN": {"vacuum_step_hafnia_less_silica_eV": 1.216, "slab_gap_eV": 0.704, "highest_filled_state_shares": {"Si": 0.0, "O": 0.95, "Hf": 0.05, "Ac": 0.0, "Hg": 0.0}, "lowest_empty_state_shares": {"Si": 0.0, "O": 0.47, "Hf": 0.02, "Ac": 0.01, "Hg": 0.49}, "threshold_shift_V": -3.148, "largest_force_left_eV_per_angstrom": 1.586, "dopants": {"Ac": {"effective_coordination_number": 5.21, "oxygen_bond_angstrom": 2.489, "share_of_its_oxygens_on_Si": 0.21, "share_of_its_oxygens_on_Hf": 0.68}, "Hg": {"effective_coordination_number": 2.39, "oxygen_bond_angstrom": 2.114, "share_of_its_oxygens_on_Si": 0.5, "share_of_its_oxygens_on_Hf": 0.3}}, "Si_O_Si_bridges": 45, "oxygens_on_one_Si": 6, "O_O_bonds": 0}, "structure_from_the_learned_potentials": {"cell_angstrom": [10.5, 10.5, 30.0], "elements": "Si O O O O Si Si O O O Si O Si O O Si Si O Si Si O O O O O O O Si O O Si O O O O O O O Si O Si Si O O Si O Si O O O O Si O O O O Si O O O Si O O Si O O Si O O Si Si Si O Hf Hf O O O O O O O O Hf O Hf O O O O O Hf O Hf O Hf O O O O O Hf Hf O O Hf Hf O O O O O Hf Hf O O O O Hf Hf O O O O Hf Hf O O O O Hf Hf O O Hf Hf O Hf Hf O O O Hf O Ac O O O O O Hg O Ac O Ac O Hg Hg Hg Ac O O", "tags": "000001011011011100101010101100101100001101100101011011011110000110100100221222121111112221212121122121112212111222111122122112111222222112212211111111111111111111", "positions_angstrom": [[2.89, 8.423, 6.011], [7.888, 6.806, 6.359], [8.286, 2.009, 7.338], [9.665, 8.575, 5.863], [4.387, 8.602, 5.436], [7.312, 2.386, 11.792], [6.776, 9.222, 8.893], [4.274, 3.856, 9.74], [10.137, 4.533, 12.65], [8.072, 8.752, 8.029], [9.89, 8.88, 11.24], [0.256, 5.328, 10.302], [1.938, 3.24, 7.078], [4.595, 0.971, 12.886], [7.143, 1.416, 13.04], [9.463, 6.216, 9.948], [1.843, 8.073, 8.552], [3.144, 2.26, 6.599], [6.876, 8.728, 11.247], [1.388, 6.0, 6.553], [5.977, 2.355, 10.87], [4.971, 0.527, 5.846], [2.044, 1.88, 13.04], [1.742, 9.541, 5.654], [8.375, 5.912, 11.107], [8.966, 5.626, 8.548], [6.544, 7.855, 9.864], [8.588, 5.152, 12.553], [0.643, 9.047, 8.011], [0.4, 2.81, 6.774], [9.967, 1.447, 10.4], [2.182, 4.626, 6.315], [2.706, 9.998, 11.897], [8.395, 8.789, 11.927], [7.006, 9.18, 5.601], [5.868, 2.868, 6.29], [1.496, 6.551, 8.084], [10.315, 5.756, 6.256], [2.192, 8.49, 11.723], [6.879, 10.128, 10.254], [8.16, 8.385, 6.434], [5.852, 0.923, 13.977], [5.595, 1.842, 15.255], [10.125, 0.452, 6.383], [8.85, 5.644, 6.924], [3.099, 1.788, 10.69], [0.329, 9.528, 6.473], [2.194, 8.174, 10.102], [4.987, 1.571, 8.35], [0.415, 2.654, 10.923], [0.602, 8.393, 12.19], [9.874, 1.693, 7.355], [10.189, 10.439, 10.941], [4.69, 9.358, 17.006], [2.157, 7.042, 5.576], [0.71, 0.073, 16.39], [3.128, 1.037, 12.206], [2.264, 4.267, 11.298], [9.801, 7.81, 10.006], [5.635, 9.435, 7.766], [4.702, 1.822, 6.757], [6.578, 3.609, 8.652], [3.113, 8.473, 7.628], [0.61, 4.2, 11.394], [8.5, 1.963, 10.783], [1.97, 3.516, 8.663], [2.776, 3.26, 10.082], [10.328, 1.296, 8.84], [8.047, 4.34, 6.46], [5.451, 2.752, 9.415], [7.188, 3.207, 7.182], [5.518, 9.542, 6.152], [3.428, 2.102, 22.736], [10.428, 0.632, 24.13], [1.757, 7.313, 19.164], [6.924, 2.101, 22.741], [5.173, 4.589, 24.506], [5.179, 7.03, 24.557], [5.166, 8.697, 20.94], [5.18, 9.838, 24.503], [3.588, 6.321, 19.1], [5.898, 8.122, 12.327], [8.715, 8.714, 20.981], [3.628, 10.168, 20.426], [10.115, 8.835, 18.713], [10.445, 4.862, 20.335], [10.425, 4.629, 22.549], [10.422, 7.353, 22.744], [10.433, 9.88, 22.545], [10.48, 0.863, 18.852], [1.68, 9.836, 24.5], [5.127, 7.649, 18.398], [3.425, 4.63, 22.551], [3.363, 4.681, 20.312], [10.426, 2.104, 22.743], [6.952, 4.6, 20.352], [6.905, 8.689, 18.736], [3.426, 7.35, 22.747], [8.674, 4.589, 24.505], [6.249, 6.064, 19.23], [6.93, 7.349, 22.738], [1.683, 2.143, 19.218], [2.654, 9.685, 17.014], [2.983, 0.882, 18.184], [1.68, 1.777, 24.553], [3.429, 0.631, 24.128], [6.954, 9.716, 20.429], [8.672, 7.033, 24.564], [8.1, 1.018, 17.542], [5.665, 6.953, 16.644], [1.684, 5.875, 20.702], [3.432, 9.875, 22.546], [6.926, 5.883, 24.133], [8.674, 3.219, 23.032], [1.69, 3.374, 20.891], [8.773, 8.604, 16.236], [8.152, 4.612, 16.455], [1.443, 8.601, 20.818], [6.925, 0.634, 24.132], [8.676, 8.469, 23.029], [10.455, 3.372, 18.88], [1.674, 4.585, 24.505], [8.68, 9.842, 24.497], [8.66, 5.765, 20.225], [8.775, 2.187, 19.165], [1.675, 8.466, 23.029], [3.335, 8.853, 19.027], [1.833, 0.678, 20.612], [7.033, 3.199, 18.874], [5.174, 1.782, 24.559], [5.175, 3.221, 23.031], [5.179, 8.467, 23.03], [1.67, 7.028, 24.559], [6.927, 9.879, 22.548], [10.421, 5.881, 24.135], [9.527, 10.108, 17.295], [0.21, 6.089, 18.675], [1.677, 3.219, 23.029], [3.423, 5.881, 24.136], [3.221, 3.414, 18.794], [8.674, 1.782, 24.558], [6.927, 4.627, 22.55], [10.374, 9.939, 20.435], [5.129, 3.8, 20.925], [8.476, 6.696, 17.938], [8.726, 3.348, 20.917], [5.363, 0.569, 19.911], [1.92, 7.88, 17.193], [8.468, 0.636, 20.38], [7.536, 3.896, 12.377], [6.48, 4.942, 15.326], [6.256, 9.909, 14.39], [4.824, 5.94, 11.782], [8.192, 6.124, 13.722], [5.445, 1.607, 17.64], [2.935, 9.803, 15.047], [9.639, 3.125, 15.642], [1.23, 1.165, 14.744], [8.052, 8.292, 14.316], [4.62, 8.205, 14.811], [3.102, 7.404, 12.452], [5.065, 5.6, 13.918]]}, "structure_after_r2SCAN": {"cell_angstrom": [10.5, 10.5, 30.0], "elements": "Si O O O O Si Si O O O Si O Si O O Si Si O Si Si O O O O O O O Si O O Si O O O O O O O Si O Si Si O O Si O Si O O O O Si O O O O Si O O O Si O O Si O O Si O O Si Si Si O Hf Hf O O O O O O O O Hf O Hf O O O O O Hf O Hf O Hf O O O O O Hf Hf O O Hf Hf O O O O O Hf Hf O O O O Hf Hf O O O O Hf Hf O O O O Hf Hf O O Hf Hf O Hf Hf O O O Hf O Ac O O O O O Hg O Ac O Ac O Hg Hg Hg Ac O O", "tags": "000001011011011100101010101100101100001101100101011011011110000110100100221222121111112221212121122121112212111222111122122112111222222112212211111111111111111111", "positions_angstrom": [[2.89, 8.423, 6.011], [7.888, 6.806, 6.359], [8.286, 2.009, 7.338], [9.665, 8.575, 5.863], [4.387, 8.602, 5.436], [7.282, 2.275, 11.869], [6.776, 9.222, 8.893], [4.27, 3.79, 9.754], [10.135, 4.521, 12.644], [8.072, 8.752, 8.029], [9.989, 8.855, 11.224], [0.274, 5.33, 10.3], [1.938, 3.24, 7.078], [4.364, 1.207, 12.955], [6.92, 1.458, 13.195], [9.47, 6.198, 9.961], [1.843, 8.073, 8.552], [3.144, 2.26, 6.599], [6.974, 8.735, 11.23], [1.388, 6.0, 6.553], [6.017, 2.273, 10.846], [4.971, 0.527, 5.846], [1.72, 1.612, 12.914], [1.742, 9.541, 5.654], [8.37, 5.892, 11.11], [8.966, 5.626, 8.548], [6.569, 7.849, 9.862], [8.573, 5.091, 12.555], [0.643, 9.047, 8.011], [0.4, 2.81, 6.774], [9.981, 1.389, 10.423], [2.182, 4.626, 6.315], [2.856, 9.914, 11.84], [8.489, 8.839, 11.88], [7.006, 9.18, 5.601], [5.868, 2.868, 6.29], [1.496, 6.551, 8.084], [10.315, 5.756, 6.256], [2.254, 8.432, 11.71], [6.895, 10.13, 10.24], [8.16, 8.385, 6.434], [5.555, 0.952, 14.089], [5.323, 1.844, 15.401], [10.125, 0.452, 6.383], [8.85, 5.644, 6.924], [2.997, 1.733, 10.658], [0.329, 9.528, 6.473], [2.201, 8.161, 10.082], [4.987, 1.571, 8.35], [0.338, 2.68, 10.859], [0.674, 8.357, 12.192], [9.874, 1.693, 7.355], [10.363, 10.387, 10.881], [3.985, 8.581, 16.959], [2.157, 7.042, 5.576], [0.12, -0.153, 16.058], [2.995, 0.985, 12.166], [2.243, 4.212, 11.304], [9.837, 7.782, 9.996], [5.635, 9.435, 7.766], [4.702, 1.822, 6.757], [6.578, 3.609, 8.652], [3.113, 8.473, 7.628], [0.595, 4.188, 11.388], [8.52, 1.706, 10.995], [1.97, 3.516, 8.663], [2.75, 3.222, 10.085], [10.328, 1.296, 8.84], [8.047, 4.34, 6.46], [5.471, 2.718, 9.426], [7.188, 3.207, 7.182], [5.518, 9.542, 6.152], [2.772, 1.551, 22.743], [9.771, 0.081, 24.136], [1.072, 6.866, 19.12], [6.267, 1.551, 22.748], [4.516, 4.038, 24.513], [4.522, 6.48, 24.564], [4.513, 8.133, 20.96], [4.523, 9.288, 24.509], [2.835, 5.786, 18.957], [6.082, 8.115, 12.373], [8.019, 8.163, 20.989], [3.008, 9.548, 20.451], [9.327, 8.238, 18.799], [9.85, 4.337, 20.332], [9.768, 4.079, 22.556], [9.766, 6.802, 22.751], [9.776, 9.33, 22.552], [9.935, 0.229, 18.91], [1.024, 9.285, 24.507], [4.47, 7.008, 18.29], [2.769, 4.08, 22.557], [2.689, 4.223, 20.357], [9.769, 1.554, 22.75], [6.326, 4.031, 20.372], [6.182, 8.053, 18.758], [2.769, 6.8, 22.753], [8.017, 4.038, 24.512], [5.541, 5.423, 19.251], [6.274, 6.798, 22.745], [1.082, 1.612, 19.182], [2.108, 9.232, 16.874], [2.218, 0.566, 17.779], [1.023, 1.227, 24.559], [2.772, 0.081, 24.134], [6.251, 9.137, 20.395], [8.015, 6.483, 24.571], [7.941, 0.546, 17.304], [5.227, 6.33, 16.622], [1.026, 5.432, 20.721], [2.775, 9.325, 22.552], [6.27, 5.332, 24.14], [8.018, 2.668, 23.038], [1.061, 2.907, 20.864], [8.215, 8.135, 16.247], [7.665, 4.178, 16.252], [0.799, 8.11, 20.803], [6.268, 0.083, 24.139], [8.019, 7.918, 23.036], [9.854, 2.783, 18.884], [1.017, 4.035, 24.512], [8.023, 9.291, 24.504], [8.027, 5.191, 20.248], [8.205, 1.624, 19.2], [1.019, 7.916, 23.036], [2.667, 8.358, 18.95], [1.397, 0.229, 20.538], [6.547, 2.681, 18.793], [4.517, 1.232, 24.566], [4.518, 2.67, 23.038], [4.522, 7.916, 23.037], [1.013, 6.477, 24.565], [6.27, 9.328, 22.555], [9.765, 5.331, 24.141], [9.256, 9.514, 17.249], [-0.404, 5.504, 18.646], [1.02, 2.669, 23.036], [2.766, 5.33, 24.143], [2.611, 2.94, 18.799], [8.017, 1.231, 24.565], [6.27, 4.076, 22.557], [9.661, 9.316, 20.456], [4.472, 3.249, 20.884], [7.811, 6.216, 17.967], [8.117, 2.75, 20.904], [4.666, 0.007, 19.796], [0.766, 7.829, 17.263], [7.757, 0.029, 20.228], [7.578, 3.808, 12.3], [6.069, 4.562, 15.065], [5.829, 9.922, 14.423], [4.962, 5.929, 11.55], [8.098, 6.002, 13.726], [4.52, 1.595, 17.814], [2.426, 9.233, 14.918], [8.558, 2.303, 15.938], [0.955, 0.609, 14.423], [7.723, 8.155, 14.27], [4.437, 7.932, 14.727], [3.183, 7.312, 12.327], [4.888, 5.437, 13.644]]}, "run_times": ["melt and quench of 2 cells with the learned potential PET-MAD, 64 runs (162 atoms): 2,187 to 12,971 s each on 4 vCPUs (AMD EPYC, Intel Xeon).", "r²SCAN relaxation, 117 runs (162 atoms): 395 to 4,771 s each on 16 vCPUs (AMD EPYC, Intel Xeon).", "HSE06 single point (162 atoms): 1,364 s on 16 vCPUs (AMD EPYC)."]}